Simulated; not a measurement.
{"formula": "Zr11VO24", "space_group": "P1", "property": "Bader charges", "method": {"name": "r²SCAN+U (U = 1 eV on V), with Bader's analysis of the density", "program": "our DFT code", "known_error": "In our tests on over 100 crystals, our DFT code's and VASP's mean charges of an element differed by 0.01 e in the median, and by about 0.3 e at most, in perchlorates, where our DFT code's match a calculation with all the electrons."}, "notes": ["Sites are numbered by element in the order of the structure's list, and are given only where an element's atoms differ by 0.05 e or more.", "A Bader charge is not an oxidation state: in a salt it's usually smaller, and in an alloy it also counts how the atoms share the space.", "Our own script averages the atoms' charges, and gives any maximum of the density on a bond between two like atoms of a non-metal or metalloid to those atoms.", "The remaining notes are on the crystal's structure and ground state.", "r²SCAN+U can choose the wrong magnetic order, or give one to a crystal that really has none.", "A U can give moments to a compound with one d electron that really has none, as it does the metal SrVO₃, and VO₂, whose ions really pair."], "caution": "The crystal's structure or ground state is in some doubt; see the notes after the results.", "values": {"mean_charges_e": {"Zr": 2.68, "V": 2.2, "O": -1.32}, "charges_of_unlike_sites_e": {"O1": -1.36, "O2": -1.37, "O3": -1.31, "O4": -1.32, "O5": -1.32, "O6": -1.32, "O7": -1.37, "O8": -1.32, "O9": -1.33, "O10": -1.37, "O11": -1.31, "O12": -1.15, "O13": -1.32, "O14": -1.31, "O15": -1.34, "O16": -1.37, "O17": -1.37, "O18": -1.34, "O19": -1.24, "O20": -1.31, "O21": -1.23, "O22": -1.31, "O23": -1.36, "O24": -1.37}, "mean_basin_volumes_Å3": {"Zr": 10.0, "V": 7.5, "O": 12.7}}, "structure": {"cell": {"a": 6.835, "b": 7.241, "c": 9.508, "alpha": 93.46, "beta": 91.55, "gamma": 115.98}, "sites": [["Zr", "1a", 0, 0, 0], ["Zr", "1a", 0.018, 0.5414, 0.9569], ["Zr", "1a", 0.1313, 0.7771, 0.6467], ["Zr", "1a", 0.1634, 0.3158, 0.598], ["Zr", "1a", 0.3201, 0.6625, 0.3342], ["Zr", "1a", 0.3582, 0.2035, 0.291], ["Zr", "1a", 0.4669, 0.429, 0.975], ["Zr", "1a", 0.6535, 0.3269, 0.6701], ["Zr", "1a", 0.6869, 0.8703, 0.6254], ["Zr", "1a", 0.7953, 0.1084, 0.3061], ["Zr", "1a", 0.8327, 0.6515, 0.2664], ["V", "1a", 0.5311, 0.975, 0.9338], ["O", "1a", 0.0234, 0.4744, 0.7224], ["O", "1a", 0.0295, 0.9896, 0.2237], ["O", "1a", 0.0412, 0.0131, 0.6278], ["O", "1a", 0.065, 0.7137, 0.429], ["O", "1a", 0.0928, 0.6071, 0.1691], ["O", "1a", 0.1229, 0.3113, 0.9755], ["O", "1a", 0.1239, 0.3274, 0.3747], ["O", "1a", 0.0898, 0.8176, 0.8684], ["O", "1a", 0.3631, 0.1315, 0.0457], ["O", "1a", 0.3614, 0.6555, 0.5593], ["O", "1a", 0.3997, 0.3849, 0.7626], ["O", "1a", 0.3912, 0.7131, 0.9545], ["O", "1a", 0.4203, 0.2634, 0.5043], ["O", "1a", 0.445, 0.9673, 0.3042], ["O", "1a", 0.4578, 0.9927, 0.7202], ["O", "1a", 0.4576, 0.4971, 0.2078], ["O", "1a", 0.6901, 0.8108, 0.3881], ["O", "1a", 0.6991, 0.3216, 0.8944], ["O", "1a", 0.7341, 0.0522, 0.09], ["O", "1a", 0.7111, 0.3469, 0.2924], ["O", "1a", 0.7621, 0.9533, 0.84], ["O", "1a", 0.7719, 0.632, 0.6382], ["O", "1a", 0.7868, 0.6613, 0.0436], ["O", "1a", 0.7894, 0.1651, 0.5418]], "relaxed_in": "r²SCAN+U (U = 1 eV on V)", "starting_structure": "a calculated one from the Materials Project"}, "ground_state": {"method": "r²SCAN+U", "program": "our DFT code", "energy_above_hull_meV_per_atom": 20, "magnetic_order": "ferromagnetic", "kind_of_order_is_decided_in_this_method": false}, "notes_on_the_results": {"notes": ["The remaining notes are on the crystal's structure and ground state.", "The magnetic order is undecided, since the lowest states are too close to rank with confidence."]}, "run_times": {"this_property": ["Our DFT code, r²SCAN+U single point with Bader charges (36 atoms, 100 k-points, spin-polarised): 2.8 min on 16 vCPUs (AMD EPYC)."]}}